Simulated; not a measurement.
{"step": "CHCCHCCF2* → CCCHCCF2* + H*", "face": "θ-CuAl₂(101)", "about": "Part of a network of reactions for the thermal atomic layer deposition of CuAl2 on itself. The slab was cut from the crystal at rev-vdW-DF2's lattice (a = 6.044, c = 4.870 Å), and is 6.3 Å thick, with its lowest 42% of atoms held and Al and Cu outermost. In rev-vdW-DF2 its surface energy is 20% above that of the lowest face that was tried, (001), at chemical potentials midway between those of the film's equilibria with its two neighbouring solids. In rev-vdW-DF2's tests of this slab with Cl, CO and an adatom, a finer k-mesh than the energies' moved an energy of adsorption by up to 0.03 eV (2.5%), a wider cell (where the site was the same) by 0.01 eV (1.1%), and more held layers by 0.11 eV (10.4%), where the percentages are of those energies' mean size. By rev-vdW-DF2's static energies this ending would take up more Al even at the film's Al-poor limit, so a lone fragment here binds to a face that would probably be partly covered. The film is taken to be this form of the crystal, though it may grow in another, or be amorphous.", "method": "Plane-wave PAW DFT in our DFT code. rev-vdW-DF2 made the structures and vibrations, from starts that learned potentials proposed, and r²SCAN+rVV10, optB88-vdW and RPBE are single points on those structures. optB88-vdW is close kin to rev-vdW-DF2, so their agreement shows little, and RPBE has no dispersion, so it binds large fragments too weakly. A star marks what is adsorbed. Each fragment is alone in its cell on a clean face, where a film that grows is crowded and rough. Energies are electronic, with no zero-point energy unless they say so. The slab is Al48Cu24, with its lowest 30 atoms held, in a cell of 1.41 nm² by 22.5 Å, with a dipole correction. Its k-mesh is 2×2 shifted for structures and 3×3 shifted for energies, which are extrapolated from a Gaussian smearing of 0.2 eV. Each energy had a search for lower electronic states. rev-vdW-DF2's also tested for a magnet, and the other methods have spin only where it found one. Wavenumbers are with the slab held still, so by the reduced mass the stretch of a bond to one of its atoms is too low, by up to about half where that atom is much the lighter. Reactants and products are each at their lowest found, and apart, from runs that aren't among those timed here. Free molecules and solids were relaxed in rev-vdW-DF2 too, in cells and meshes of their own, and each method has one cutoff for them and the slab. Atoms count as bonded within 1.22 times the sum of their covalent radii plus 0.1 Å, and hollows of different stacking aren't told apart.", "search": "The learned potential PET-MAD began 18 scans and 40 guesses with the bonds half made, and refined the lowest, which it also tried at 24 other places. Another learned potential climbed from 32 copies of the lowest tops. DFT tried 4 of the lowest paths, and a lower one may exist. Moves between sites and conformers are taken to be faster than the step. One calculator jumped between all these structures, which is the likely cause of any warning on its trajectory's energy.", "known_errors": ["Against 15 barriers of small molecules on Ru, Rh, Ir and NiAl, derived from measurements (three are those of functionals that match molecular beams, one of them RPBE), the mean absolute error was 0.41 eV (46% of the mean size) in rev-vdW-DF2, 0.50 (55%) in r²SCAN+rVV10, 0.35 (39%) in optB88-vdW and 0.16 (18%) in RPBE. On average rev-vdW-DF2 put the 7 from the gas 0.56 eV (77%) too low, the 5 splittings on the surface 0.29 eV (31%) too low and the 3 recombinations 0.28 eV (22%) too high. In rev-vdW-DF2, 29 differences between them of over 0.2 eV (0.87 on average) were 58% off, and 86% had the right sign. So rev-vdW-DF2 missed our pass mark (0.2 eV and 25%, with differences under 50% off and 85% right in sign). RPBE met it. Trends between faces are barely tested. No measured case had a halogen, a precursor or a large ligand, or was on Mo or a silicide.", "A random 162 steps were searched again on PET-MAD alone, about three times as hard and from another seed. In rev-vdW-DF2 its top was over 0.1 eV lower (about 14% of a typical barrier) in 24, and that much higher in 11. Only 10 of the lower ones were converged saddles that lead to the products, and those were at most 0.5 eV lower.", "As a test of the program alone, VASP made r²SCAN+rVV10 single points on the same structures for 1099 steps of smaller fragments without spin. Its barriers differed from our DFT code's by a mean 0.004 eV (0.6% of their mean size), and by at most 0.03."], "outcome": "The top is a saddle that was converged on DFT's forces, with a negative curvature along its mode. DFT relaxations from its two sides gave the structures before and after it. Those could stop at 0.05 eV/Å, so either may be a shelf and no true minimum.", "top_above_the_reactants_eV": {"rev-vdW-DF2": 1.28, "r²SCAN+rVV10": 1.18, "optB88-vdW": 1.44, "RPBE": 1.32, "range": "0.26 eV, 20% of their mean size (0.26 eV without RPBE)"}, "top_above_the_free_molecule_eV": {"rev-vdW-DF2": -1.81, "r²SCAN+rVV10": -2.21, "optB88-vdW": -1.74, "RPBE": -0.47, "range": "1.74 eV, 112% of their mean size (0.47 eV without RPBE)", "signs": "agree"}, "reaction_energy_eV": {"rev-vdW-DF2": 0.2, "r²SCAN+rVV10": 0.09, "optB88-vdW": 0.25, "RPBE": 0.2, "range": "0.16 eV, 86% of their mean size (0.16 eV without RPBE)", "signs": "agree"}, "rates": {"about": "By transition-state theory, at kT/h over the highest in free energy of the top and the two sides, with no tunnelling, diffusion or count of equivalent paths. Where two fragments meet, a constant is per site, and is to be multiplied by both coverages. The adsorbate's atoms vibrate harmonically on a rigid slab, with imaginary modes and those under 50 cm⁻¹ raised to that, which understates the entropy of what is loosely bound.", "°C": [200, 300, 400], "forward": {"rev-vdW-DF2_zero_point_change_to_the_top_eV": -0.16, "rev-vdW-DF2_prefactor_over_the_top_at_300_°C_per_s": "3.1e+13", "log10_rate_constant_per_s": {"rev-vdW-DF2": [1.5, 3.6, 5.2], "r²SCAN+rVV10": [2.5, 4.5, 5.9], "optB88-vdW": [-0.2, 2.2, 4.0], "RPBE": [1.1, 3.3, 4.9], "range": [2.7, 2.3, 1.9], "range_without_RPBE": [2.7, 2.3, 1.9]}}, "backward": {"rev-vdW-DF2_zero_point_change_to_the_top_eV": -0.07, "rev-vdW-DF2_prefactor_over_the_top_at_300_°C_per_s": "8.6e+12", "log10_rate_constant_per_s": {"rev-vdW-DF2": [2.1, 4.1, 5.4], "r²SCAN+rVV10": [1.9, 3.9, 5.3], "optB88-vdW": [1.0, 3.1, 4.6], "RPBE": [1.7, 3.7, 5.1], "range": [1.1, 1.0, 0.8], "range_without_RPBE": [1.1, 1.0, 0.8]}}, "from_the_gas": {"about": "Of an ideal gas that is trapped at every collision, and then either leaves or takes this step, on 15 sites a nm².", "collisions_per_site_and_s_at_10_Pa": [8100.0, 7300.0, 6800.0], "log10_chance_per_collision": {"rev-vdW-DF2": [0.0, 0.0, 0.0], "r²SCAN+rVV10": [0.0, 0.0, 0.0], "optB88-vdW": [0.0, 0.0, 0.0], "RPBE": [-0.5, -1.4, -2.1], "range": [0.5, 1.4, 2.1], "range_without_RPBE": [0.0, 0.0, 0.0]}}}, "in_rev-vdW-DF2": {"apart": {"CHCCHCCF2*": "C to 1 Al and 1 Cu (×2); C to 1 Al (×2)", "CCCHCCF2*": "C to 4 Al; C to 1 Al and 1 Cu; C to 1 Al", "H*": "H to 1 Al and 1 Cu"}, "along_the_path": {"before": {"eV_against_the_top_on_the_structures_mesh": -0.65, "parting_C1–H2_Å": 1.12, "bonded": "C to 3 Al; C to 2 Al and 1 Cu; C to 1 Al; C to 1 Al and 1 Cu"}, "top": {"eV_against_the_top_on_the_structures_mesh": 0.0, "parting_C1–H2_Å": 1.7, "bonded": "C to 2 Al; H to 1 Al and 1 Cu; C to 1 Al and 1 Cu; C to 1 Al (×2)"}, "after": {"eV_against_the_top_on_the_structures_mesh": -0.68, "parting_C1–H2_Å": 2.91, "bonded": "C to 3 Al; H to 1 Al and 1 Cu; C to 1 Al and 1 Cu (×2); C to 1 Al"}}, "at_the_top": {"bonds_to_the_slab_Å": {"C1–Al(s)": [1.98, 2.09], "H2–Cu(s)": [1.74], "H2–Al(s)": [1.9], "C3–Cu(s)": [2.1], "C3–Al(s)": [2.5], "C4–Al(s)": [2.28], "C6–Al(s)": [2.0]}, "own_bonds_Å": {"C1–C3": 1.36, "C3–C4": 1.41, "C4–H5": 1.1, "C4–C6": 1.48, "C6–C7": 1.34, "C7–F8": 1.33, "C7–F9": 1.33}, "bader_charge_e": -2.86, "bader_charges_e": {"C1": -1.21, "H2": -0.37, "C3": -0.3, "C4": -0.29, "H5": 0.06, "C6": -0.53, "C7": 1.06, "F8": -0.65, "F9": -0.63}, "work_function_eV": {"clean": 4.6, "with_it": 4.59}, "d_band_centre_of_the_bonded_atoms_when_clean_eV": -3.3, "largest_move_of_a_slab_atom_Å": 0.8, "wavenumbers_cm-1": "695i 41 69 107 160 200 259 279 317 364 406 485 500 550 603 620 721 847 947 972 1033 1096 1185 1275 1451 1599 3026", "structure_Å": "C1 0.00 0.00 -0.01; H2 -1.63 -0.33 0.34; C3 0.91 -0.72 0.70; C4 0.82 -1.97 1.34; H5 1.63 -2.29 2.01; C6 -0.49 -2.66 1.41; C7 -0.80 -3.49 2.41; F8 -1.93 -4.18 2.52; F9 -0.03 -3.75 3.47; Al(s) 0.78 -0.27 -1.93; Al(s) -1.17 1.52 -0.48; Cu(s) -3.24 -0.27 -0.31; Al(s) -1.70 -2.17 -0.12; Al(s) 1.81 -2.67 -0.59; Cu(s) 2.75 -0.15 -0.14"}}, "notes": ["No barrier was sought between the gas and its adsorbed state."], "notes_on_the_results": {"doubts": ["The top moves an atom of the slab by 0.8 Å, so it doesn't simply lie on the face as that was cut."]}, "run_times": ["a search for a fragment's poses with the learned potential PET-MAD (81 atoms): 1,087 s on 16 vCPUs (Intel Xeon).", "a search for a step's saddles with the learned potential PET-MAD (81 atoms): 422 s on 16 vCPUs (AMD EPYC).", "rev-vdW-DF2 search for a saddle and its ends in our DFT code, with the learned potential PET-MAD choosing the steps, 2 runs (81 atoms): 370 to 1,426 s each on 16 vCPUs (AMD EPYC, Intel Xeon).", "rev-vdW-DF2 relaxation of a slab in our DFT code (72 atoms): 53 s on 16 vCPUs (Intel Xeon).", "rev-vdW-DF2 single point on a slab in our DFT code, with a search for lower electronic states, 3 runs (72 to 81 atoms): 18 to 540 s each on 16 vCPUs (AMD EPYC, Intel Xeon).", "r²SCAN+rVV10 single point on a slab in our DFT code, with a search for lower electronic states, 2 runs (72 to 81 atoms): 152 to 178 s each on 16 vCPUs (Intel Xeon).", "optB88-vdW single point on a slab in our DFT code, with a search for lower electronic states, 2 runs (72 to 81 atoms): 28 to 39 s each on 16 vCPUs (AMD EPYC).", "RPBE single point on a slab in our DFT code, with a search for lower electronic states, 2 runs (72 to 81 atoms): 21 to 73 s each on 16 vCPUs (AMD EPYC, Intel Xeon).", "searches for saddles and their ends with a learned potential, and not DFT (81 atoms): 29 s on one shared H100.", "rev-vdW-DF2 force constants of an adsorbate by finite differences in our DFT code, 2 runs (81 atoms): 384 to 437 s each on 16 vCPUs (AMD EPYC, Intel Xeon)."]}